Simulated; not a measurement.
{"formula": "CePuCl6", "space_group": "P-6", "property": "magnetic ground state among collinear orders", "method": {"name": "r²SCAN+U (U = 1 eV on Ce and 1 eV on Pu)", "program": "dft", "known_error": "Our tests don't give its error for the magnetic order of a compound of Np or Pu, and it can choose the wrong order, or give one to a crystal that really has none."}, "notes": ["The moments are spins alone, and a site's is that within a sphere whose radius is about 0.4 of its atom's shortest bond.", "The values with spin–orbit coupling rest on a further run, with no atom moved and the spins started along c. All the others leave it out. A small change in Ce's spin doesn't show that the coupling matters little.", "The moments on plutonium are the spins alone, without the orbital moment, which opposes the spin and is usually as large or larger. The real moments on plutonium, and their order, may be quite different, or they may vanish. With five 5f electrons plutonium's real moment is about 1 μB at most, and with six it is zero, so a larger spin here doesn't mean a larger real moment.", "In our tests on UO₂, CeO₂ and CeF₃, the gap in r²SCAN+U was about 1 to 3 eV too narrow (against the measured gaps in Chen and Kaltsoyannis, J. Phys. Chem. C 126, 11426, 2022; Lukens et al., Chemical Science, 2023; and Itoh et al., Journal of Luminescence, 2009)."], "caution": "Some of these results are doubtful; see the notes after them.", "values": {"magnetic_order": "ferromagnetic", "kind_of_order_is_decided_in_this_method": false, "net_moment_μB_per_formula_unit": 6.0, "magnetisation_T": 0.34, "site_moments_μB": {"Ce": 0.99, "Pu": 4.8}, "with_spin_orbit": {"sizes_of_spin_moments_μB": {"Ce": 0.98, "Pu": 4.64}, "net_spin_moment_μB_per_formula_unit": 5.84}, "without_it_on_the_same_k_points": {"sizes_of_spin_moments_μB": {"Ce": 0.99, "Pu": 4.8}, "net_spin_moment_μB_per_formula_unit": 6.0}, "list_of_orders": [{"order": "parallel spins", "energy_meV_per_magnetic_atom": 0}, {"order": "spins opposed in none of the Pu–Pu pairs at 4.30 Å, all at 7.46 Å and 1/3 of the Ce–Pu pairs at 4.82 Å", "energy_meV_per_magnetic_atom": 0.3}, {"order": "spins opposed in none of the Pu–Pu pairs at 4.30 Å, half at 7.46 Å and 1/3 of the Ce–Pu pairs at 4.82 Å", "energy_meV_per_magnetic_atom": 0.3}, {"order": "spins opposed in all of the Pu–Pu pairs at 4.30 Å, none at 7.46 Å and half of the Ce–Pu pairs at 4.82 Å", "energy_meV_per_magnetic_atom": 0.5}, {"order": "Ce opposed to Pu (spins opposed in none of the Pu–Pu pairs at 4.30 Å, none at 7.46 Å and all of the Ce–Pu pairs at 4.82 Å)", "energy_meV_per_magnetic_atom": 0.9}]}, "structure": {"cell": {"a": 7.475, "c": 4.302}, "sites": [["Ce", "1a", 0, 0, 0], ["Pu", "1d", "1/3", "2/3", 0.5], ["Cl", "3j", 0.0577, 0.4218, 0], ["Cl", "3k", 0.2781, 0.2498, 0.5]], "relaxed_in": "r²SCAN+U (U = 1 eV on Ce and 1 eV on Pu)", "starting_structure": "a calculated one from the Open Quantum Materials Database"}, "ground_state": {"method": "r²SCAN+U", "program": "dft", "energy_above_hull_meV_per_atom": 1}, "notes_on_the_results": {"notes": ["By their coarse meshes of k-points, the list's energies can be several meV off.", "The lowest orders that were compared lie within 1 meV per magnetic atom of each other, so in this method the crystal would order only below about 10 K, if at all, unless other pairs of spins couple more strongly.", "The magnetic order is undecided, since the lowest states are too close to rank with confidence. One of them has opposed spins and no net moment, and the values are for another.", "This is the lowest state found from 12 collinear starts. The list's distances and energies, per Ce or Pu atom, are from rougher runs with fewer k-points, on the structure relaxed from parallel spins. With the full k-points, and relaxed only where that promised a gain, the best other state lies 0.3 meV per Ce or Pu atom higher. In the rougher runs, an opposed order at +0.6 meV per Ce or Pu atom has a gap in r²SCAN+U that is 0.13 eV wider than parallel spins'. The list leaves out further states, from +0.5 up.", "An order of the f orbitals strains the crystal by up to 0.3% and shifts atoms by up to 0.02 Å, which is averaged out in the structure that is given. Before that averaging, Pu has 9 Cl at 2.90 to 2.95 Å.", "The electrons with a U may settle in several states, and this is the lowest that a search found in this cell. The orbitals with a U have less symmetry than the starting structure, and the atoms were free to follow. The moment on Ce is the spin alone, without the orbital moment, which opposes the spin and is usually larger. A run that starts from free atoms' orbitals, with high parallel spins, ends instead in a metal. That lies 69 meV per atom above the lowest state that a search of the orbitals finds, with both on a starting guess that a learned potential had relaxed and DFT hadn't."]}}